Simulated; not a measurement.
{"formula": "BaCeAgSe2S", "space_group": "Cmcm", "property": "Bader charges", "method": {"name": "r²SCAN+rVV10, with Bader's analysis of the density", "program": "our DFT code", "known_error": "In our tests on over 100 crystals, our DFT code's and VASP's mean charges of an element differed by 0.01 e in the median, and by about 0.3 e at most, in perchlorates, where our DFT code's match a calculation with all the electrons."}, "notes": ["A Bader charge is not an oxidation state: in a salt it's usually smaller, and in an alloy it also counts how the atoms share the space.", "Our own script averages the atoms' charges, and gives any maximum of the density on a bond between two like atoms of a non-metal or metalloid to those atoms.", "The remaining notes are on the crystal's structure and ground state.", "r²SCAN leaves the 4f electron of trivalent Ce at the Fermi level, which can make an insulator a metal. A partly filled 4f shell has several states in r²SCAN, and a calculation can end in one that is up to 0.1 eV per atom above the lowest.", "Beside the open 4f shell of trivalent Ce, Eu or Yb, the gap in r²SCAN+rVV10 usually opens at the 4f levels, and was 4 to 8 times too narrow in our tests on five oxides.", "r²SCAN+rVV10 can choose the wrong magnetic order, or give one to a crystal that really has none."], "caution": "The crystal's structure or ground state is in some doubt; see the notes after the results.", "structure": {"cell": {"a": 4.325, "b": 14.008, "c": 10.699}, "sites": [["Ag", "4c", 0, 0.4727, 0.25], ["Ba", "4c", 0, 0.7398, 0.25], ["Ce", "4a", 0, 0, 0], ["Se", "8f", 0, 0.3576, 0.0565], ["S", "4c", 0, 0.0746, 0.25]], "relaxed_in": "r²SCAN+rVV10", "starting_structure": "a calculated one from the Open Quantum Materials Database"}, "values": {"mean_charges_e": {"Ag": 0.18, "Ba": 1.48, "Ce": 1.8, "Se": -1.15, "S": -1.16}, "mean_basin_volumes_Å3": {"Ag": 20.3, "Ba": 27.0, "Ce": 20.4, "Se": 33.8, "S": 26.8}}, "ground_state": {"method": "r²SCAN+rVV10", "program": "our DFT code", "energy_above_hull_meV_per_atom": 0, "magnetic_order": "antiferromagnetic", "kind_of_order_is_decided_in_this_method": false}, "notes_on_the_results": {"notes": ["The remaining notes are on the crystal's structure and ground state.", "The magnetic order is undecided, since the states that were compared may fill their orbitals differently."]}, "run_times": {"this_property": ["Our DFT code, r²SCAN+rVV10 single point with Bader charges (24 atoms, 72 k-points, spin-polarised): 82 s on 16 vCPUs (AMD EPYC)."]}}